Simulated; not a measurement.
{"formula": "Cs2PuCl4", "space_group": "I4/mmm", "property": "magnetic ground state among collinear orders", "method": {"name": "r²SCAN+rVV10", "program": "dft", "known_error": "On compounds of Ce, Yb and the actinides in our tests, it told rightly whether a magnet has a net moment or is an antiferromagnet in 29 of 41, and gave moments to 30 of 43 that have no magnetic order."}, "notes": ["The moments are spins alone, and a site's is that within a sphere whose radius is about 0.4 of its atom's shortest bond.", "The values with spin–orbit coupling rest on a further run, with no atom moved and the spins started along c. All the others leave it out. A small change in an actinide's spin doesn't show that the coupling matters little.", "The polarisation is averaged over about 0.1 eV.", "A partly filled 5f shell has several states in r²SCAN, and a calculation can end in one that is up to 0.1 eV per atom above the lowest, with another gap and another ranking of the magnetic orders. In our tests, r²SCAN's volumes for metals with moments on plutonium ran from 6% too small to 10% too large. In our tests, r²SCAN put plutonium's dihalides, Pu₂Cl₅ and Pu₂Br₅ 50 to 150 meV per atom below mixtures of the metal and the trihalide. That is doubtful, since a study of the phase diagram of Pu and PuCl₃ found no lower chloride (Los Alamos report LADC-5728).", "The moments on plutonium are the spins alone, without the orbital moment, which opposes the spin and is usually as large or larger. The real moments on plutonium, and their order, may be quite different, and in many such metals they vanish. With five 5f electrons plutonium's real moment is about 1 μB at most, and with six it is zero, so a larger spin here doesn't mean a larger real moment.", "Without a U, r²SCAN+rVV10 can turn an insulating oxide or halide with moments into a metal.", "r²SCAN+rVV10 can give a metal moments that are too large, or that the real one lacks, and can choose the wrong order."], "caution": "Some of these results are doubtful; see the notes after them.", "structure": {"cell": {"a": 5.535, "c": 17.112}, "sites": [["Cs", "4e", 0, 0, 0.3616], ["Pu", "2a", 0, 0, 0], ["Cl", "4c", 0, 0.5, 0], ["Cl", "4e", 0, 0, 0.1642]], "relaxed_in": "r²SCAN+rVV10", "starting_structure": "a calculated one from the Alexandria database"}, "values": {"magnetic_order": "ferromagnetic", "kind_of_order_is_decided_in_this_method": false, "net_moment_μB_per_formula_unit": 6.0, "magnetisation_T": 0.27, "site_moments_μB": {"Pu": 5.32}, "spin_polarisation_at_fermi_level_percent": 98, "whole_band_gap_of_the_insulating_spin_eV": 5.66, "with_spin_orbit": {"sizes_of_spin_moments_μB": {"Pu": 5.13}, "net_spin_moment_μB_per_formula_unit": 5.87}, "without_it_on_the_same_k_points": {"sizes_of_spin_moments_μB": {"Pu": 5.31}, "net_spin_moment_μB_per_formula_unit": 6.0}, "list_of_orders": [{"order": "parallel spins", "energy_meV_per_magnetic_atom": 0}, {"order": "spins opposed in none of the Pu–Pu pairs at 5.53 Å and all at 9.41 Å", "energy_meV_per_magnetic_atom": 0.2}, {"order": "spins opposed in 1/4 of the Pu–Pu pairs at 5.53 Å and 1/4 at 9.41 Å", "energy_meV_per_magnetic_atom": 22}, {"order": "spins opposed in half of the Pu–Pu pairs at 5.53 Å and half at 9.41 Å", "energy_meV_per_magnetic_atom": 38}, {"order": "spins opposed in all of the Pu–Pu pairs at 5.53 Å and half at 9.41 Å", "energy_meV_per_magnetic_atom": 64}]}, "ground_state": {"method": "r²SCAN+rVV10", "program": "dft", "energy_above_hull_meV_per_atom": 43}, "notes_on_the_results": {"notes": ["By their coarse meshes of k-points, the list's energies can be several meV off.", "The magnetic order is undecided, since the lowest states are too close to rank with confidence. One of them has opposed spins and no net moment, and the values are for another. The pairs that Cl bridges at over 140° are Pu–Cl–Pu at 5.53 Å (180°).", "This is the lowest state found from five collinear starts. The list's distances and energies, per Pu, are from rougher runs with fewer k-points, on the structure relaxed from parallel spins. With the full k-points, and relaxed only where that promised a gain, the best other state lies 0.1 meV per Pu higher.", "It is a half-metal, with its gap in the minority spin. DFT can miss strong correlation in the 5f bands of plutonium, so the real states at the Fermi level may be quite different.", "Spin–orbit coupling takes the ground state's density of states at the Fermi level from 0.08 to 0.47 per eV per atom."]}}